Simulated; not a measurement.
{"formula": "TmPdZn", "space_group": "Pnma", "property": "orbital make-up of the electronic states", "method": {"name": "r²SCAN, with Löwdin's projections of the states", "program": "our DFT code", "known_error": "In our tests on 61 crystals, our DFT code and VASP agreed within 0.05 eV on a centre and 1 point on a share nine times in ten, but another choice of orbitals often changes a share by 10 to 60% of itself, and typically moves a centre by 0.1 eV, or by 0.3 for an early metal's d and 0.7 for a metal's p."}, "notes": ["Our DFT code projects the states on free atoms' orbitals, made orthogonal by Löwdin's method, and our own script averages over energy, so counts and shares are approximate.", "A shell's centre is the mean energy of the middle 80% of its filled states, over all its element's atoms, and its marks are the means around their 10% and 90% points. Its count includes its share of the bonds, so a formally empty shell has one too.", "In our tests against measurement (in arXiv:1505.05245 and arXiv:2007.11150), r²SCAN put the d states of Zn and Cd 1.6 to 3.2 eV too high.", "Energies are from the Fermi level, and states are counted down to −12 eV, or −17 for Tm 5d and Zn 3d. A shell may have gaps between its marks, so its centre is a mean and needn't be a level. Weight in a distant band can pull a mark far out, and the centre too.", "Densities of states are of both spins, and are converged to about 5%, except beside narrow peaks and in dips. Those at the Fermi level are averaged over about 0.1 eV, so beside a steep edge they take in its tail.", "The rest of the states lies in shells that aren't named, such as most elements' outer s, or in no orbital, as between the atoms. Most metals' empty p shells aren't projected on, so their neighbours' counts and shares take in part of that weight.", "The d shell of Tm is wide enough to take in part of the neighbours' states, so its weight in the filled states and at the Fermi level can be too high.", "The remaining notes are on the crystal's structure and ground state.", "Tm is calculated as trivalent, with its 4f electrons held in the core, so their moment and levels are left out. Its PAW file is pslibrary's, regenerated with an added f projector that was set by agreement with VASP."], "values": {"filled_shells": {"Tm 5d": {"electrons_per_atom": 2.2, "centre_eV": -2.53, "lower_mark_eV": -5.5, "upper_mark_eV": -0.3}, "Pd 4d": {"electrons_per_atom": 9.4, "centre_eV": -3.67, "lower_mark_eV": -4.7, "upper_mark_eV": -2.8}, "Zn 3d": {"electrons_per_atom": 10.0, "centre_eV": -7.36, "lower_mark_eV": -7.6, "upper_mark_eV": -7.1}}, "states_at_the_fermi_level_per_eV_per_atom": 0.41, "mean_states_per_eV_per_atom_in_ranges_from_the_fermi_level": {"−1.5 to 0 eV": 0.4, "−0.3 to 0 eV": 0.51, "0 to 0.3 eV": 0.35, "0 to 1.5 eV": 0.56}, "shares_at_the_fermi_level_percent": {"Tm 5d": 51, "Pd 4d": 9, "Zn 3d": 1, "the rest": 39}, "states_at_the_fermi_level_per_eV_per_atom_of_its_element": {"Tm 5d": 0.63, "Pd 4d": 0.11, "Zn 3d": 0.006}}, "structure": {"cell": {"a": 6.929, "b": 3.966, "c": 8.13}, "sites": [["Tm", "4c", 0.0548, 0.25, 0.1891], ["Pd", "4c", 0.2422, 0.25, 0.8786], ["Zn", "4c", 0.1275, 0.25, 0.564]], "relaxed_in": "r²SCAN", "starting_structure": "a calculated one from the Materials Project"}, "ground_state": {"method": "r²SCAN", "program": "our DFT code", "energy_above_hull_meV_per_atom": 0, "magnetic_order_without_4f_moments": "none"}, "notes_on_the_results": {"notes": ["Within 1.5 eV of the Fermi level the density of states, per eV and atom and averaged over about 0.1 eV, is highest (0.94) at +1.10 eV. It stays above half of that from +0.63 to +1.43 eV. Within 1.5 eV of the Fermi level it is lowest (0.25) at −1.15 eV.", "The remaining notes are on the crystal's structure and ground state.", "An estimate puts this formula's other structure higher. It rests on a stored DFT result in VASP's r²SCAN, shifted by a fit to the scale of our DFT code's r²SCAN. Only the shift depends on a structure that a learned potential relaxed."]}, "run_times": {"this_property": ["Our DFT code, r²SCAN single point with density of states (12 atoms, 225 k-points, 1,360-point k-mesh for the density of states): 43 s on 16 vCPUs (AMD EPYC)."]}}